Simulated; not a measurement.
{"formula": "Mg4Ag3", "space_group": "I4/mmm", "property": "relaxed structure and formation energy", "method": {"name": "r²SCAN", "program": "dft", "known_error": "On alloys and other crystals with few anions or none in our tests, it missed measured formation enthalpies by 0.05 eV per atom and volumes by 1.5% on average. Its competing phases and elements may have used any of our builds. Put on one zero, their energies agreed within 0.13 meV per atom in nine of ten, but about one magnetic run in fifty ended in another state."}, "notes": ["A learned potential took the relaxation's first steps, and DFT finished it. No distortion of lower symmetry was looked for, except any that an order of spins or orbitals brings, so the crystal may be unstable against one.", "The hull is built from a list of measured and predicted phases of these elements, in the same method. Most of those were relaxed by a learned potential and then loosely by DFT, which in a few left the potential's cell as it was.", "In our tests the cohesive energies of 22 transition metals missed by 0.4 eV per atom on average, and a compound carries its elements' errors in proportion.", "The states at the Fermi level are averaged over about 0.1 eV.", "A label such as Mg1 counts that element's sites, in the structure's order.", "The formation energy is relative to hcp Mg and fcc Ag.", "Our list of phases has no other structure of this formula, so none was compared."], "values": {"formation_energy_eV_per_atom": -0.187, "energy_above_hull_meV_per_atom": 2, "cohesive_energy_eV_per_atom": 2.39, "band_gap_eV": 0.0, "states_at_fermi_level_per_eV_per_atom": 0.27, "unenhanced_sommerfeld_coefficient_mJ_per_K2_per_mol_of_atoms": 0.63, "density_g_per_cm3": 5.36, "volume_Å3_per_atom": 18.61, "magnetic_order": "none", "dimensions_of_bonding": 3, "is_polar": false, "nearest_neighbours_Å": {"Mg–Ag": 2.83}, "neighbours": {"Mg1": "4 Ag at 2.83 Å and 9 Mg (4 at 3.11, 1 at 3.20 and 4 at 3.34 Å)", "Mg2": "8 Ag (4 at 2.86 and 4 at 2.88 Å) and 6 Mg (1 at 3.20, 1 at 3.24 and 4 at 3.34 Å)", "Ag1": "8 Mg at 2.86 Å and 6 Ag (2 at 3.27 and 4 at 3.34 Å)", "Ag2": "8 Mg (4 at 2.83 and 4 at 2.88 Å) and 5 Ag (1 at 3.27 and 4 at 3.34 Å)"}, "lowest_mixture_of_other_formulas": [{"formula": "MgAg", "space_group": "Pm-3m", "share_of_atoms": 0.571, "formation_energy_eV_per_atom": -0.211, "structure_is_from": "the Materials Project"}, {"formula": "Mg2Ag", "space_group": "Fd-3m", "share_of_atoms": 0.429, "formation_energy_eV_per_atom": -0.16, "structure_is_from": "Alexandria"}], "energy_above_that_mixture_meV_per_atom": 2}, "structure": {"cell": {"a": 3.342, "c": 23.336}, "sites": [["Mg", "4e", 0, 0, 0.2935], ["Mg", "4e", 0, 0, 0.4307], ["Ag", "2a", 0, 0, 0], ["Ag", "4e", 0, 0, 0.1399]], "relaxed_in": "r²SCAN", "before_relaxation": {"source": "a calculated one from the Alexandria database", "space_group": "I4/mmm", "cell": {"a": 3.408, "c": 22.909}, "sites": [["Mg", "4e", 0, 0, 0.2928], ["Mg", "4e", 0, 0, 0.4304], ["Ag", "2a", 0, 0, 0], ["Ag", "4e", 0, 0, 0.1407]]}}, "notes_on_the_results": {"notes": ["The relaxed crystal is itself among the listed phases, one from Alexandria.", "No lower state came from starting with parallel spins."]}, "run_times": {"relaxation_and_ground_state": ["The learned potential PET-MAD, first guess at the structure, which DFT may not use (7 atoms): 19 s on 4 vCPUs (AMD EPYC).", "r²SCAN single point, 4 runs (7 atoms): from 5 s (256 k-points, light settings) to 7 s (256 k-points, spin-polarised, light settings) on 4 vCPUs, summing to 23 s.", "r²SCAN single point (7 atoms, 675 k-points): 3 s on 16 vCPUs (AMD EPYC).", "r²SCAN relaxation, 2 runs (7 atoms): 12 s (288 k-points, 7 steps) and 20 s (675 k-points, 8 steps) on 4 vCPUs (AMD EPYC).", "r²SCAN single point with band energies (7 atoms, 324 k-points, bands at 157 k-points): 17 s on 4 vCPUs (AMD EPYC).", "Together these used 6.9 vCPU-minutes."]}}